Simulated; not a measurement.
{"formula": "CdZn4Se4S", "space_group": "Imm2", "property": "infrared spectrum", "method": {"name": "r²SCAN, from the harmonic vibrations at Γ and the Born charges", "program": "dft", "known_error": "In our tests of r²SCAN on 200 measured infrared and Raman lines of 41 crystals, half of the frequencies were within 1.6% and nine in ten within 7%, soft ones worst, but no intensity was compared with a measurement."}, "notes": ["By symmetry, the optical modes are 4A2, seen in Raman spectra alone; and 9A1 + 5B1 + 9B2, seen in both Raman and infrared spectra.", "Only a few kinds of bond are examined in naming a mode's motion, so it may also stretch others.", "The lines are at their harmonic, transverse frequencies. Stability away from Γ wasn't calculated. Intensities are areas, averaged over directions and for a mole of the formula as it's written. A relative one has the largest as 100, and is null where symmetry forbids the line. Brackets give the direction of the field that is absorbed. Only the main shares of the kinetic energy are given.", "The remaining notes are on the crystal's structure and ground state.", "The gap in r²SCAN is typically 20 to 30% too narrow, by our tests."], "caution": "Some of these results are doubtful; see the notes after them.", "values": {"infrared_active_lines": 23, "strongest_line_cm-1": 201, "its_intensity_km_per_mol": 375, "total_intensity_km_per_mol": 1987, "highest_polar_longitudinal_frequency_cm-1": 326, "lines": [{"frequency_cm-1": 49, "symmetry": "B1 (∥ a)", "relative_intensity": 0, "raman_active": true, "kinetic_energy": "Cd 55%, Zn 18%, Se 18%"}, {"frequency_cm-1": 51, "symmetry": "A2", "relative_intensity": null, "raman_active": true, "kinetic_energy": "Se 51%, Zn 49%"}, {"frequency_cm-1": 65, "symmetry": "B1 (∥ a)", "relative_intensity": 0, "raman_active": true, "kinetic_energy": "Zn 48%, Se 36%"}, {"frequency_cm-1": 72, "symmetry": "A2", "relative_intensity": null, "raman_active": true, "kinetic_energy": "Zn 62%, Se 38%"}, {"frequency_cm-1": 72, "symmetry": "B2 (∥ b)", "relative_intensity": 0, "raman_active": true, "kinetic_energy": "Zn 39%, Se 32%, Cd 27%"}, {"frequency_cm-1": 72, "symmetry": "A1 (∥ c)", "relative_intensity": 0, "raman_active": true, "kinetic_energy": "Cd 41%, Zn 30%, Se 24%"}, {"frequency_cm-1": 82, "symmetry": "B2 (∥ b)", "relative_intensity": 0, "raman_active": true, "kinetic_energy": "Zn 51%, Se 27%, Cd 21%"}, {"frequency_cm-1": 88, "symmetry": "A1 (∥ c)", "relative_intensity": 0, "raman_active": true, "kinetic_energy": "Zn 65%, Se 34%"}, {"frequency_cm-1": 126, "symmetry": "A1 (∥ c)", "relative_intensity": 0, "raman_active": true, "kinetic_energy": "Zn 51%, Se 46%"}, {"frequency_cm-1": 127, "symmetry": "B2 (∥ b)", "relative_intensity": 1, "raman_active": true, "kinetic_energy": "Zn 61%, Se 22%"}, {"frequency_cm-1": 172, "symmetry": "A1 (∥ c)", "relative_intensity": 10, "raman_active": true, "kinetic_energy": "Zn 53%, Cd 34%"}, {"frequency_cm-1": 177, "symmetry": "B2 (∥ b)", "relative_intensity": 10, "raman_active": true, "kinetic_energy": "Se 45%, Zn 37%, Cd 18%"}, {"frequency_cm-1": 188, "symmetry": "A1 (∥ c)", "relative_intensity": 14, "raman_active": true, "kinetic_energy": "Se 72%, Zn 24%"}, {"frequency_cm-1": 191, "symmetry": "B2 (∥ b)", "relative_intensity": 25, "raman_active": true, "kinetic_energy": "Zn 63%, Se 35%", "motion": "stretches Zn–Se"}, {"frequency_cm-1": 195, "symmetry": "B2 (∥ b)", "relative_intensity": 19, "raman_active": true, "kinetic_energy": "Se 85%"}, {"frequency_cm-1": 200, "symmetry": "B1 (∥ a)", "relative_intensity": 86, "raman_active": true, "kinetic_energy": "Zn 51%, Se 49%", "motion": "stretches Zn–Se"}, {"frequency_cm-1": 201, "symmetry": "A1 (∥ c)", "relative_intensity": 100, "raman_active": true, "kinetic_energy": "Se 50%, Zn 50%", "motion": "stretches Zn–Se"}, {"frequency_cm-1": 201, "symmetry": "A2", "relative_intensity": null, "raman_active": true, "kinetic_energy": "Se 52%, Zn 48%", "motion": "stretches Zn–Se"}, {"frequency_cm-1": 204, "symmetry": "B1 (∥ a)", "relative_intensity": 53, "raman_active": true, "kinetic_energy": "Se 53%, Zn 46%", "motion": "stretches Zn–Se"}, {"frequency_cm-1": 205, "symmetry": "B2 (∥ b)", "relative_intensity": 60, "raman_active": true, "kinetic_energy": "Se 51%, Zn 49%", "motion": "stretches Zn–Se"}, {"frequency_cm-1": 206, "symmetry": "A2", "relative_intensity": null, "raman_active": true, "kinetic_energy": "Se 59%, Zn 41%", "motion": "stretches Zn–Se"}, {"frequency_cm-1": 215, "symmetry": "A1 (∥ c)", "relative_intensity": 0, "raman_active": true, "kinetic_energy": "Se 63%, Zn 37%", "motion": "stretches Zn–Se"}, {"frequency_cm-1": 221, "symmetry": "B2 (∥ b)", "relative_intensity": 16, "raman_active": true, "kinetic_energy": "Se 57%, Zn 40%", "motion": "stretches Zn–Se"}, {"frequency_cm-1": 225, "symmetry": "A1 (∥ c)", "relative_intensity": 10, "raman_active": true, "kinetic_energy": "Se 52%, Zn 45%", "motion": "stretches Zn–Se"}, {"frequency_cm-1": 257, "symmetry": "B1 (∥ a)", "relative_intensity": 34, "raman_active": true, "kinetic_energy": "S 84%"}, {"frequency_cm-1": 284, "symmetry": "A1 (∥ c)", "relative_intensity": 41, "raman_active": true, "kinetic_energy": "S 85%", "motion": "stretches Zn–S"}, {"frequency_cm-1": 313, "symmetry": "B2 (∥ b)", "relative_intensity": 49, "raman_active": true, "kinetic_energy": "S 81%, Zn 17%", "motion": "stretches Zn–S"}]}, "structure": {"cell": {"a": 4.03, "b": 20.11, "c": 5.722}, "sites": [["Cd", "2a", 0, 0, 0], ["Zn", "4d", 0, 0.203, 0.0213], ["Zn", "4d", 0, 0.4007, 0.0198], ["Se", "4d", 0, 0.105, 0.2758], ["Se", "4d", 0, 0.3016, 0.2743], ["S", "2b", 0, 0.5, 0.2309]], "relaxed_in": "r²SCAN", "starting_structure": "a calculated one from the Materials Project"}, "ground_state": {"method": "r²SCAN", "program": "dft", "energy_above_hull_meV_per_atom": 13, "magnetic_order": "none"}, "notes_on_the_results": {"notes": ["The second strongest line, at 200 cm⁻¹, is 86% as strong as the strongest, so a small error could make them change places.", "The Born charges, as means over directions and each element's atoms, are 2.21 for Cd, 2.06 for Zn, −2.04 for Se and −2.29 for S."]}, "run_times": {"this_property": ["r²SCAN DFPT Γ-point phonons, permittivity and Born charges with their ground state (10 atoms, 60 k-points, 405-point k-mesh for the density and further k-points of its own for the field's response): 6.5 min on 4 vCPUs (Intel Xeon 6975P-C)."]}}